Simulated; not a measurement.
{"formula": "LaNi2Si", "space_group": "R-3m", "property": "electron–phonon coupling and superconductivity", "method": {"name": "Harmonic phonons and their coupling to the electrons by linear response in r²SCAN, without spin–orbit coupling, and then the isotropic Eliashberg equations, with an assumed μ* of 0.13, the conventional value (arXiv:cond-mat/9604124), which we take at the phonons' root mean square energy", "program": "dft", "known_error": "In our tests on 39 superconductors it gave 0.3 to 5.5 times the measured transition temperature, and typically 1.3 times, on 20 its λ was typically 1.5 times the value inferred from experiment, and a few metals that hardly superconduct, or don't, got transitions of up to 12 K."}, "notes": ["The mesh of phonons stands for a supercell 13 Å wide. The electrons' smearing of 0.4 eV, with which the phonons were calculated, can hide a weak charge-density wave. For the sums over the Fermi surface, the phonons and their coupling were interpolated onto a much denser mesh.", "The anisotropic transition temperature is from equations that let the gap vary over the Fermi surface, and follow the density of states away from the Fermi level.", "A transition temperature of zero means that none was found down to 0.1 K."], "caution": "Some of these results are doubtful; see the notes after them.", "values": {"electron_phonon_coupling_lambda": 0.36, "lambda_by_the_element_that_moves": {"La": 0.13, "Ni": 0.16, "Si": 0.07}, "three_lowest_branches_share_of_lambda_percent": 39, "most_strongly_coupled_share_of_the_zone_that_gives_half_of_lambda_percent": 43, "superconducting_temperature_K": 0.0, "superconducting_temperature_at_other_mu_star_K": {"0.10": 0.3, "0.16": 0}, "superconducting_temperature_anisotropic_K": 0.12, "sommerfeld_coefficient_with_phonon_enhancement_mJ_per_K2_per_mol_of_formula_units": 6.8, "states_of_both_spins_at_fermi_level_per_eV_per_atom": 0.53, "plasma_energy_eV": 5.0, "root_mean_square_fermi_speed_1e6_m_per_s": 0.56, "coupling_weighted_logarithmic_mean_phonon_energy_meV": 14, "coupling_weighted_root_mean_square_phonon_energy_meV": 20, "lambda_times_mean_square_phonon_energy_meV2": 140, "phonon_energy_below_which_half_of_lambda_lies_meV": 16, "highest_phonon_energy_meV": 47}, "structure": {"cell": {"a": 3.985, "c": 15.147}, "sites": [["La", "3a", 0, 0, 0], ["Ni", "6c", 0, 0, 0.1977], ["Si", "3b", 0, 0, 0.5]], "relaxed_in": "r²SCAN", "starting_structure": "a measured one from the Crystallography Open Database"}, "ground_state": {"method": "r²SCAN", "program": "dft", "energy_above_hull_meV_per_atom": 0, "magnetic_order": "none"}, "notes_on_the_results": {"notes": ["The density of states is averaged over much less than 0.1 eV, and a mean over that range differs from it.", "With an eighth of the points on the mesh for the Fermi surface, λ comes out within 1%. The full mesh's density of states is within 3% of the converged one. The phonons' own mesh wasn't refined. The phonons were calculated directly at none of the wavevectors that would double the primitive cell, so an instability there could be missed."]}, "run_times": {"this_property": ["r²SCAN single point (4 atoms, 196 k-points): 3 s on 4 vCPUs (AMD EPYC).", "r²SCAN relaxation (4 atoms, 675 k-points, 4 steps): 13 s on 4 vCPUs (Intel Xeon).", "r²SCAN relaxation (4 atoms, 4,000 k-points, 5 steps): 8 s on 16 vCPUs (AMD EPYC).", "r²SCAN DFPT electron–phonon coupling with its ground state, Boltzmann resistivity and Eliashberg equations (4 atoms, 675 k-points, 25-point q-mesh, 12,800-point fine k- and q-mesh): 41 min on 60 vCPUs (Intel Xeon).", "Together these used 41 vCPU-hours."]}}